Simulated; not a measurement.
{"formula": "HfFe4Pd", "space_group": "F-43m", "property": "magnetic ground state among collinear orders", "method": {"name": "r²SCAN", "program": "dft", "known_error": "On metals of V to Ni other than oxides and halides in our tests, it told rightly whether a magnet has a net moment or is an antiferromagnet in 82 of 96, made strong magnets' net moments 14% too large on average, and gave moments to 13 of 22 that have no magnetic order. Its competing phases and elements may have used any of our builds. Put on one zero, their energies agreed within 0.13 meV per atom in nine of ten, but about one magnetic run in fifty ended in another state."}, "notes": ["The moments are spins alone, and a site's is that within a sphere whose radius is about 0.4 of its atom's shortest bond.", "The values with spin–orbit coupling rest on a further run, with no atom moved and the spins started along c. All the others leave it out.", "Moments that are too large can reverse the polarisation's sign, as they do in iron.", "r²SCAN puts the magnetic metals Cr, Fe and Co too low in energy beside many of their compounds, so one that has been made can seem unstable, most of all where that element is among its competing phases.", "In our tests r²SCAN made most magnetic metals' net moments too large, a few by over half. A weak moment can be several times too large, and even a large one may not be real."], "caution": "Some of these results are doubtful; see the notes after them.", "structure": {"cell": {"a": 6.897}, "sites": [["Hf", "4a", 0, 0, 0], ["Fe", "16e", 0.6252, 0.6252, 0.6252], ["Pd", "4c", 0.25, 0.25, 0.25]], "relaxed_in": "r²SCAN", "starting_structure": "a calculated one from the Alexandria database"}, "values": {"magnetic_order": "ferromagnetic", "kind_of_order_is_decided_in_this_method": true, "net_moment_μB_per_formula_unit": 9.61, "magnetisation_T": 1.36, "site_moments_μB": {"Hf": -0.46, "Fe": 2.64, "Pd": 0.28}, "spin_polarisation_at_fermi_level_percent": -72, "with_spin_orbit": {"sizes_of_spin_moments_μB": {"Hf": 0.43, "Fe": 2.68, "Pd": 0.3}, "net_spin_moment_μB_per_formula_unit": 9.88}, "without_it_on_the_same_k_points": {"sizes_of_spin_moments_μB": {"Hf": 0.43, "Fe": 2.68, "Pd": 0.31}, "net_spin_moment_μB_per_formula_unit": 9.89}, "list_of_orders": [{"order": "parallel spins", "energy_meV_per_magnetic_atom": 0}, {"order": "spins opposed in 1/4 of the Fe–Fe pairs at 2.44 Å and half at 4.22 Å", "energy_meV_per_magnetic_atom": 101}, {"order": "spins opposed in 1/3 of the Fe–Fe pairs at 2.44 Å and 2/3 at 4.22 Å", "energy_meV_per_magnetic_atom": 141}, {"order": "spins opposed in 2/3 of the Fe–Fe pairs at 2.44 Å and 1/3 at 4.22 Å", "energy_meV_per_magnetic_atom": 368}]}, "ground_state": {"method": "r²SCAN", "program": "dft", "energy_above_hull_meV_per_atom": 110}, "notes_on_the_results": {"notes": ["By their coarse meshes of k-points, the list's energies can be several meV off.", "The polarisation is averaged over about 0.1 eV, and is negative since it favours the minority spin.", "The opposed moments on Hf are too small to count in the order's name, and over 0.5 μB they would make it ferrimagnetic.", "This is the lowest state found from nine collinear starts. The list's distances and energies, per Fe, are from rougher runs with fewer k-points, on the structure relaxed from parallel spins. With the two compared states relaxed and with the full k-points, the best other state lies 99 meV per Fe higher. The list leaves out further states, from +190 up."]}}